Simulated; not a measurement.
{"formula": "MoRh", "space_group": "Pmma", "property": "lattice thermal conductivity", "of": {"temperature_K": 300}, "method": {"name": "the phonons' Boltzmann equation with three-phonon, four-phonon and isotope scattering but none by electrons, and wave-like tunnelling between branches, on forces from r²SCAN", "program": "The DFT code, phono3py 4.13 and FourPhonon 1.3, with our own scripts for the force constants", "known_error": "In our test on six metals, against the lattice's part in published calculations that have the electrons' scattering, three came within 15% and three were about 2 to 4 times too high, and four carbides and nitrides that we checked for their high values were 4 to 9 times too high."}, "notes": ["The conductivity is a mean over directions, for the perfect lattice as it is at 0 K, whether or not that survives to this temperature.", "The force constants were fitted to the forces in 128 randomly displaced supercells, without the long-range forces of Born charges, which need a gap.", "In r²SCAN the crystal has no gap, or one of under 0.1 eV. Heat that electrons carry, which is most of a good metal's, is left out, and so is their scattering of phonons. In our test, InAs, InSb and black phosphorus, whose calculated gaps are under 0.1 eV, came within 13% of their measured conductivities. Cu, TiC and θ-TaN came within 15% of the lattice's part in published calculations that have that scattering, but W was 4 times as high. Al was about 2 to 3.5 times as high as published even without it.", "The strongest bonds set the cubic forces' share, which says little of a loosely held atom.", "The carriers' medians are weighted by the heat that each mode carries, and that of the free path needn't be the product of the other two. These medians follow whichever modes still carry the heat, so more scattering can raise them.", "The carriers' speed along a direction is only its part that way, and the figures that name no direction are of the mean.", "Branches are counted from the lowest at each wavevector.", "The phonons' mesh has 3,887 wavevectors, and a listed mode's share of the heat is that of all its equivalent wavevectors together. The modes nearest Γ also stand for the longer waves that the mesh misses, so their shares, and those of the lowest frequencies, depend on the mesh. The four-phonon rates are sampled at random, so the lifetime and share of a mode that is scattered mostly that way can be far off.", "The grains' walls are taken to scatter every phonon.", "The heat capacity and the diffusivity too are the vibrations' alone.", "The supercells' electrons are smeared by 0.2 eV, which weakens any anomaly that comes from the Fermi surface.", "Wavevectors q are in the reciprocal axes of the conventional cell."], "values": {"conductivity_W_per_m_K": 23, "conductivity_by_axis_W_per_m_K": {"a": 22, "b": 32, "c": 14}, "isotopically_pure_conductivity_W_per_m_K": 28, "conductivity_in_100_nm_grains_W_per_m_K": 16, "lattice_thermal_diffusivity_mm2_per_s": 8.4, "isochoric_heat_capacity_MJ_per_m3_K": 2.69, "heat_carriers": {"median_free_path_nm": 26, "median_speed_km_per_s": 2.2, "median_lifetime_ps": 12, "percent_of_heat_capacity_that_carries_half_the_heat": 9.7}, "heat_carriers_along_the_best_direction": {"median_speed_km_per_s": 1.9, "median_lifetime_ps": 14, "percent_of_heat_capacity_that_carries_half_the_heat": 5.3}, "heat_carriers_along_the_worst_direction": {"median_speed_km_per_s": 1.6, "median_lifetime_ps": 13, "percent_of_heat_capacity_that_carries_half_the_heat": 2.5}, "frequency_below_which_heat_is_carried_cm-1": {"50%": 142, "90%": 188}, "percent_of_heat_by_frequency_cm-1": {"0 to 25": 2, "25 to 50": 8, "50 to 75": 6, "75 to 100": 7, "100 to 125": 12, "125 to 150": 21, "150 to 175": 23, "175 to 200": 14, "200 to 225": 4, "over 225": 2}, "percent_of_heat_by_branch": {"1": 13, "2": 15, "3": 14, "4": 15, "5": 11, "6": 9, "7 to 12": 23}, "modes_that_carry_the_most_heat": [{"branch": 3, "at": "q = (0, 0, 1/13)", "equivalent_wavevectors": 2, "frequency_cm-1": 34, "speed_km_per_s": 6.3, "lifetime_ps": 94, "percent_of_heat": 1.2}, {"branch": 3, "at": "q = (0, 1/23, 1/13)", "equivalent_wavevectors": 4, "frequency_cm-1": 46, "speed_km_per_s": 6.0, "lifetime_ps": 43, "percent_of_heat": 0.8}, {"branch": 3, "at": "q = (0, 1/23, 0)", "equivalent_wavevectors": 2, "frequency_cm-1": 35, "speed_km_per_s": 6.5, "lifetime_ps": 49, "percent_of_heat": 0.6}, {"branch": 3, "at": "q = (1/13, 1/23, 1/13)", "equivalent_wavevectors": 8, "frequency_cm-1": 58, "speed_km_per_s": 6.0, "lifetime_ps": 17, "percent_of_heat": 0.6}, {"branch": 3, "at": "q = (1/13, 1/23, 0)", "equivalent_wavevectors": 4, "frequency_cm-1": 51, "speed_km_per_s": 6.3, "lifetime_ps": 25, "percent_of_heat": 0.6}, {"branch": 3, "at": "q = (1/13, 0, 0)", "equivalent_wavevectors": 2, "frequency_cm-1": 40, "speed_km_per_s": 6.7, "lifetime_ps": 34, "percent_of_heat": 0.5}, {"branch": 2, "at": "q = (1/13, 0, 0)", "equivalent_wavevectors": 2, "frequency_cm-1": 20, "speed_km_per_s": 3.5, "lifetime_ps": 110, "percent_of_heat": 0.4}, {"branch": 2, "at": "q = (0, 1/23, 1/13)", "equivalent_wavevectors": 4, "frequency_cm-1": 28, "speed_km_per_s": 3.7, "lifetime_ps": 57, "percent_of_heat": 0.4}], "heat_capacity_weighted_anharmonic_linewidth_percent_of_frequency": 0.39, "cubic_forces_at_classical_thermal_displacements_percent_of_harmonic": 13, "four_phonon_percent_of_heat_carrying_phonons_scattering": 17, "tunnelling_percent_of_conductivity": 0}, "structure": {"cell": {"a": 4.406, "b": 2.734, "c": 4.807}, "sites": [["Mo", "2e", 0.25, 0, 0.1709], ["Rh", "2f", 0.25, 0.5, 0.6738]], "relaxed_in": "r²SCAN", "starting_structure": "a calculated one from the Materials Project"}, "ground_state": {"method": "r²SCAN", "program": "dft", "energy_above_hull_meV_per_atom": 0, "magnetic_order": "none"}, "notes_on_the_results": {"notes": ["The conductivity would be 27% higher without four-phonon scattering, and 7% lower in the relaxation-time approximation.", "Our own correction for the longest sound waves, which phono3py's mesh samples poorly, gives 4% of the conductivity.", "A separate calculation of its harmonic spectrum, by frozen waves, found no imaginary mode at its own wavevectors."]}, "run_times": {"this_property": ["Drawing of randomly displaced supercells: 1 s on 4 vCPUs (AMD EPYC).", "r²SCAN single point, 116 runs: from 8 s (20 atoms, 54 k-points) to 2.4 min (32 atoms, 128 k-points) on 16 vCPUs, summing to 50 min.", "r²SCAN single point, 16 runs (16 atoms): from 20 s (4×4×4 k-mesh) to 72 s (80 k-points) on 4 vCPUs, summing to 11 min.", "phono3py and FourPhonon, phonon Boltzmann transport with three-phonon scattering and randomly sampled four-phonon processes, after a fit of force constants to given forces (4 atoms, 3,887 three-phonon q-points): 6.7 min on 16 vCPUs (AMD EPYC).", "Together these used 16 vCPU-hours."]}}